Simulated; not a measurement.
{"material": "amorphous Ta₁₆Zr₁₅La₅Te₆₄ oxide", "family": "optical oxide films and glasses", "design": {"base": "Te", "second": "Zr", "second_percent": 15, "third": "Ta", "third_percent": 16, "fourth": "La", "fourth_percent": 5}, "nominal_atomic_percent": {"La": 1.64, "O": 67.27, "Ta": 5.24, "Te": 20.95, "Zr": 4.91}, "method": "One cell of this glass, which learned potentials quenched from the melt and DFT then relaxed. One cell's values scatter about the glass's. Springs kept the hot anions from pairing. So fast a quench leaves more disorder than a real glass has, and the composition may really crystallise or unmix. VASP then calculated the cells in r²SCAN+rVV10 at one k-point, without spin. A learned potential proposes how the ions follow a strain or a field, and directions in which it slides are pinned. That can leave one cell's modulus a fifth too high. The moduli are Voigt's averages, an upper bound. Neighbours are counted within 1.32 times the cation's usual distance to its three nearest anions, and their means are over the cations. The mean bond length averages each kind of bond's median. The formation energy is from the elements' crystals and molecules, with no correction. The electrons' responses are plain r²SCAN's. The spectrum is of independent electrons on a finer mesh, with the empty bands raised by HSE06's shift. Tauc's line is fitted where α is 30,000 to 200,000 per cm, and no gap is given where it ends well below the cells' lowest transitions. The index is at 633 nm, from ε∞ in a finite field, with that spectrum's dispersion.", "check_against_measurements": {"summary": "Against measurements on dense films and bulk glasses of oxides and oxynitrides, this method's mean error, and its root-mean-square error in a change, were: density 1% low and 5% (45 cases); Young's modulus 18% low and 21% (29 cases); index 1% high and 3% (34 cases); dielectric constant κ 3% low and 37% (76 cases); Tauc gap 13% low and 23% (31 cases, and 1 with no value). Over amorphous materials of all sorts, they were 1% high and 2% for 50 bond lengths, and 1% high and 13% for 53 coordination numbers. No formation energy or thermal conductivity was compared.", "properties": {"density": {"bar": "met", "least_change_taken_as_resolved": "12%"}, "Young's modulus": {"bar": "missed, with an error in a change of 21% (23% among films), against a bar of 11% and 64% for predicting no change", "least_change_taken_as_resolved": "26%"}, "refractive index": {"bar": "missed, with an error in a change of 4.1% among films, against a bar of 3.5% and 19% for predicting no change", "least_change_taken_as_resolved": "7%"}, "dielectric constant κ": {"bar": "missed, with an error in a change of 37% (45% among films), against a bar of 15% and 90% for predicting no change", "least_change_taken_as_resolved": "57%"}, "Tauc gap": {"bar": "missed, with an error in a change of 23%, against a bar of 9% and 39% for predicting no change", "least_change_taken_as_resolved": "26%"}, "mean bond length": {"bar": "missed, with an error in a change of 2.7% among films, against a bar of 2% and 22% for predicting no change", "least_change_taken_as_resolved": "4%"}, "mean coordination number": {"bar": "missed, with an error in a change of 13% (15% among films), against a bar of 10% and 69% for predicting no change", "least_change_taken_as_resolved": "17%"}}}, "atoms_in_the_cell": {"La": 1, "O": 66, "Ta": 5, "Te": 21, "Zr": 5}, "density_g_per_cm3": 6.009, "youngs_modulus_gpa": 56.819, "mean_coordination": 4.719, "mean_bond_length_angstrom": 2.024, "formation_energy_ev_per_atom": -1.918, "static_dielectric_constant": 21.965, "refractive_index": 2.191, "tauc_gap_ev": 3.623, "bulk_modulus_gpa": 34.948, "shear_modulus_gpa": 23.115, "electronic_dielectric_constant": 4.55, "hse06_gap_between_levels_at_gamma_ev": 3.841, "failures": [], "structure_from_the_learned_potential": {"cubic_cell_side_angstrom": 11.227, "positions_angstrom": {"La": [[1.673, 10.221, 0.181]], "O": [[0.389, 5.892, 8.229], [5.66, 1.864, 1.351], [10.041, 9.361, 9.499], [6.864, 11.095, 0.442], [3.262, 6.288, 3.994], [2.538, 3.449, 4.08], [6.095, 10.998, 5.673], [1.32, 0.232, 9.489], [2.138, 5.565, 10.418], [5.688, 2.289, 6.433], [8.207, 7.014, 0.098], [9.139, 6.795, 8.761], [7.715, 3.104, 3.871], [10.764, 3.447, 4.792], [3.016, 8.451, 10.749], [8.927, 1.702, 1.52], [1.354, 7.882, 1.549], [0.959, 5.739, 5.273], [5.249, 2.979, 4.071], [0.919, 3.743, 6.915], [3.742, 0.88, 4.454], [0.318, 2.708, 2.172], [8.393, 5.479, 2.516], [4.758, 4.436, 1.658], [3.757, 8.774, 6.752], [1.392, 8.556, 8.399], [8.558, 9.669, 5.16], [10.445, 8.264, 6.89], [5.061, 0.116, 8.389], [11.152, 9.975, 3.116], [9.376, 3.767, 7.509], [3.9, 3.191, 10.873], [10.007, 7.858, 1.808], [9.509, 7.256, 4.416], [7.193, 0.431, 3.543], [7.046, 5.25, 9.474], [4.826, 6.481, 10.824], [6.265, 5.727, 4.36], [5.494, 9.007, 0.996], [3.147, 2.102, 8.448], [4.367, 4.753, 6.096], [11.067, 4.553, 0.31], [0.38, 5.857, 2.634], [10.351, 1.089, 8.051], [2.652, 10.995, 2.175], [2.254, 4.689, 1.676], [6.165, 6.421, 1.758], [7.601, 9.662, 8.04], [2.432, 9.592, 4.482], [1.579, 10.809, 6.697], [10.086, 1.162, 3.686], [8.846, 2.859, 9.97], [1.884, 2.022, 0.342], [11.22, 7.122, 10.595], [10.934, 0.142, 0.898], [6.241, 8.489, 5.718], [4.702, 4.573, 8.825], [4.971, 8.175, 3.538], [0.756, 3.167, 9.38], [8.443, 0.38, 9.897], [5.656, 6.636, 7.187], [7.152, 3.911, 0.692], [8.378, 1.616, 5.983], [5.277, 8.666, 9.153], [6.044, 2.387, 9.801], [4.079, 0.212, 11.075]], "Ta": [[10.942, 7.782, 8.814], [1.862, 5.151, 3.749], [0.978, 6.024, 0.612], [6.893, 1.724, 4.989], [4.441, 1.42, 9.56]], "Te": [[9.672, 11.115, 2.274], [8.775, 5.524, 10.14], [0.08, 2.523, 0.208], [2.054, 0.143, 3.909], [1.112, 1.257, 7.979], [3.355, 3.027, 1.482], [5.879, 4.779, 7.394], [1.895, 8.966, 6.385], [6.764, 9.826, 4.301], [1.784, 4.58, 8.594], [8.09, 7.24, 2.024], [8.176, 9.75, 9.855], [9.821, 3.04, 3.103], [8.726, 2.069, 8.161], [3.879, 7.433, 9.463], [10.666, 4.745, 6.244], [8.794, 7.919, 6.013], [0.149, 7.984, 3.135], [4.583, 7.56, 1.743], [3.922, 2.729, 5.459], [5.269, 11.183, 1.445]], "Zr": [[4.942, 6.844, 5.164], [5.521, 4.522, 10.808], [6.482, 4.429, 2.814], [7.517, 1.887, 0.078], [5.6, 9.663, 7.434]]}}, "structure_relaxed_by_dft": {"cubic_cell_side_angstrom": 11.31, "positions_angstrom": {"La": [[1.741, 10.329, 0.181]], "O": [[0.398, 5.963, 8.299], [5.76, 1.899, 1.371], [10.073, 9.415, 9.519], [6.901, 11.21, 0.412], [3.285, 6.338, 4.083], [2.584, 3.476, 4.06], [6.168, 11.073, 5.735], [1.359, 0.268, 9.579], [2.135, 5.629, 10.5], [5.64, 2.261, 6.447], [8.256, 7.048, 0.112], [9.183, 6.84, 8.841], [7.708, 3.047, 3.779], [10.794, 3.319, 4.894], [3.079, 8.56, 10.797], [9.024, 1.725, 1.515], [1.335, 7.984, 1.511], [0.908, 5.661, 5.242], [5.261, 3.006, 4.111], [0.921, 3.789, 6.997], [3.769, 0.88, 4.508], [0.271, 2.774, 2.194], [8.44, 5.481, 2.517], [4.8, 4.47, 1.642], [3.74, 8.927, 6.89], [1.347, 8.644, 8.475], [8.61, 9.686, 5.244], [10.49, 8.262, 6.925], [5.086, 0.112, 8.501], [11.186, 10.016, 3.113], [9.486, 3.75, 7.572], [3.948, 3.212, 10.957], [10.096, 7.821, 1.815], [9.603, 7.327, 4.404], [7.231, 0.384, 3.591], [7.097, 5.297, 9.548], [4.861, 6.531, 10.877], [6.321, 5.727, 4.378], [5.551, 9.085, 1.051], [3.176, 2.121, 8.534], [4.407, 4.752, 6.151], [11.142, 4.614, 0.339], [0.447, 5.934, 2.619], [10.464, 1.101, 8.124], [2.675, 11.046, 2.226], [2.291, 4.721, 1.672], [6.22, 6.466, 1.756], [7.632, 9.79, 8.124], [2.442, 9.714, 4.589], [1.584, 10.932, 6.805], [10.153, 1.121, 3.679], [8.921, 2.87, 10.021], [1.878, 2.136, 0.377], [11.269, 7.167, 10.656], [11.059, 0.136, 0.91], [6.235, 8.566, 5.796], [4.733, 4.608, 8.89], [5.042, 8.181, 3.564], [0.769, 3.264, 9.495], [8.535, 0.382, 9.976], [5.699, 6.633, 7.216], [7.204, 3.941, 0.662], [8.359, 1.721, 5.996], [5.35, 8.694, 9.204], [6.103, 2.419, 9.871], [4.117, 0.282, 11.191]], "Ta": [[10.997, 7.823, 8.868], [1.909, 5.185, 3.74], [0.976, 6.114, 0.602], [6.885, 1.731, 4.994], [4.486, 1.464, 9.644]], "Te": [[9.777, 11.179, 2.239], [8.814, 5.592, 10.22], [0.085, 2.633, 0.214], [2.098, 0.153, 3.944], [1.135, 1.251, 8.052], [3.382, 3.083, 1.473], [5.893, 4.783, 7.447], [1.904, 9.091, 6.484], [6.834, 9.889, 4.386], [1.767, 4.65, 8.664], [8.174, 7.25, 2.042], [8.24, 9.847, 9.914], [9.883, 2.992, 3.155], [8.832, 2.073, 8.235], [3.931, 7.509, 9.54], [10.74, 4.686, 6.255], [8.875, 7.912, 6.013], [0.158, 8.037, 3.122], [4.662, 7.624, 1.766], [3.932, 2.745, 5.492], [5.341, 0.013, 1.448]], "Zr": [[5.017, 6.86, 5.191], [5.568, 4.567, 10.869], [6.528, 4.438, 2.801], [7.599, 1.919, 0.07], [5.637, 9.763, 7.509]]}}, "run_times": ["melt and quench on the learned potential PET-MAD-S 1.6, 6 runs (98 to 104 atoms): 3,683 to 5,602 s each on 4 vCPUs (Intel Xeon).", "r²SCAN+rVV10 relaxation in VASP, 6 runs (98 to 104 atoms): 401 to 1,350 s each on 16 vCPUs (AMD EPYC, Intel Xeon).", "r²SCAN response to a field in VASP, 4 runs (98 to 104 atoms): 2,039 to 3,734 s each on 16 vCPUs (AMD EPYC, Intel Xeon).", "r²SCAN+rVV10 force constants in VASP, 4 runs (98 to 104 atoms): 480 to 799 s each on 16 vCPUs (AMD EPYC, Intel Xeon).", "r²SCAN+rVV10 elastic constants in VASP, 6 runs (98 to 104 atoms): 810 to 1,613 s each on 16 vCPUs (AMD EPYC, Intel Xeon).", "HSE06 levels in VASP, 4 runs (98 to 104 atoms): 232 to 400 s each on 16 vCPUs (AMD EPYC, Intel Xeon).", "r²SCAN optical spectrum in VASP, 4 runs (98 to 104 atoms): 537 to 852 s each on 16 vCPUs (Intel Xeon)."]}